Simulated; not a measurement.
{"series": "Nb on Zr's site in different crystals", "what_changes": "the host, in order of its band gap", "about": "These values are gathered from the members' own records, and the series may have further members that aren't given here. A pair of members is compared in the methods that have both. The methods disagree on it if two put it in opposite orders, each by more than any stated margin, and it's otherwise too close to tell if one is within that margin. Signs are counted likewise. A percentage is null where the mean size is within the margin. Agreement between methods doesn't show that they're right.", "quantities": [{"quantity": "the donor level, at which it stops being positive, in eV below the conduction-band bottom", "methods_and_checks": ["Each member is one guest atom in a supercell at one k-point, corrected for the cell's size, and usually by a larger cell in r²SCAN, which in narrow gaps has four. With VASP its structures were searched for in PBEsol and relaxed in r²SCAN, with rVV10 where that is named. The hybrids HSE06 and DD-RSH-CAM, in our DFT code, start mainly from those and from each other's, and r²SCAN's levels are set against HSE06's band edges, so the three aren't independent. Spin–orbit coupling is left out. Where an element has several sites, members may be on different ones. A value that isn't settled is left out, and the members' own records have further doubts. On 104 measured levels r²SCAN was 14% of the gap off on average, which passed our mark. It missed on 3d metals on a site and in Ge. On 105 measured levels HSE06 was 13% of the gap off on average, which passed our mark. It missed on 3d metals on a site, on interstitials and in Ge. On 98 measured levels DD-RSH-CAM was 16% of the gap off on average, which passed our mark. It missed on 3d metals on a site, on interstitials, in Ge, on single acceptors, on interstitial hydrogen and on 3d metals. The tests of the method as it's run here weren't blind: the calculation, and our rules for which values count, were refined after results on those cases had been seen, though nothing was fitted to them. In earlier blind tests against measurement, all three passed our mark on hydrogen and missed it on single donors, and r²SCAN passed it on 3d metals and missed it on single acceptors. A level in the gap is never negative, so the tally of signs says nothing here."], "members": [{"member": "Pb2ZrTiO6 (R3m)", "r²SCAN": 0.54, "HSE06": 0.66, "DD-RSH-CAM": 1.14}, {"member": "ZrO2 (P2_1/c)", "r²SCAN": 1.28, "HSE06": 1.45, "DD-RSH-CAM": 1.94}, {"member": "ZrO2 (Pca2_1)", "r²SCAN": 1.5, "HSE06": 1.65, "DD-RSH-CAM": 2.08}, {"member": "ZrO2 (P4_2/nmc)", "r²SCAN": 1.47, "HSE06": 1.59, "DD-RSH-CAM": 2.01}, {"member": "ZrSiO4 (I4_1/amd)", "r²SCAN": 2.46, "HSE06": 2.7, "DD-RSH-CAM": 3.55}], "agreement": {"margin": 0.05, "all methods": {"on_each_member's_sign": {"agree": 5, "disagree": 0}, "on_each_pair's_order": {"agree": 9, "disagree": 0, "too_close_to_tell": 1}}, "HSE06 against r²SCAN": {"on_each_member's_sign": {"agree": 5, "disagree": 0}, "on_each_pair's_order": {"agree": 9, "disagree": 0, "too_close_to_tell": 1}, "mean_difference": 0.16, "mean_absolute_difference_as_percent_of_the_mean_size": 11.0, "mean_absolute_difference_in_changes_between_members_as_percent_of_their_mean_size": 7.1}, "DD-RSH-CAM against r²SCAN": {"on_each_member's_sign": {"agree": 5, "disagree": 0}, "on_each_pair's_order": {"agree": 9, "disagree": 0, "too_close_to_tell": 1}, "mean_difference": 0.694, "mean_absolute_difference_as_percent_of_the_mean_size": 47.9, "mean_absolute_difference_in_changes_between_members_as_percent_of_their_mean_size": 29.1}}}, {"quantity": "the acceptor level, at which it turns negative, in eV above the valence-band top", "methods_and_checks": ["Each member is one guest atom in a supercell at one k-point, corrected for the cell's size, and usually by a larger cell in r²SCAN, which in narrow gaps has four. With VASP its structures were searched for in PBEsol and relaxed in r²SCAN, with rVV10 where that is named. The hybrids HSE06 and DD-RSH-CAM, in our DFT code, start mainly from those and from each other's, and r²SCAN's levels are set against HSE06's band edges, so the three aren't independent. Spin–orbit coupling is left out. Where an element has several sites, members may be on different ones. A value that isn't settled is left out, and the members' own records have further doubts. On 104 measured levels r²SCAN was 14% of the gap off on average, which passed our mark. It missed on 3d metals on a site and in Ge. On 105 measured levels HSE06 was 13% of the gap off on average, which passed our mark. It missed on 3d metals on a site, on interstitials and in Ge. On 98 measured levels DD-RSH-CAM was 16% of the gap off on average, which passed our mark. It missed on 3d metals on a site, on interstitials, in Ge, on single acceptors, on interstitial hydrogen and on 3d metals. The tests of the method as it's run here weren't blind: the calculation, and our rules for which values count, were refined after results on those cases had been seen, though nothing was fitted to them. In earlier blind tests against measurement, all three passed our mark on hydrogen and missed it on single donors, and r²SCAN passed it on 3d metals and missed it on single acceptors. A level in the gap is never negative, so the tally of signs says nothing here."], "members": [{"member": "Pb2ZrTiO6 (R3m)", "r²SCAN": 3.36, "HSE06": 3.43, "DD-RSH-CAM": 3.64}, {"member": "ZrO2 (P2_1/c)", "r²SCAN": 4.42, "HSE06": 4.46, "DD-RSH-CAM": 5.02}, {"member": "ZrO2 (Pca2_1)", "r²SCAN": 4.37, "HSE06": 4.38, "DD-RSH-CAM": 4.89}, {"member": "ZrO2 (P4_2/nmc)", "r²SCAN": 4.65, "HSE06": 4.61, "DD-RSH-CAM": 5.09}, {"member": "ZrSiO4 (I4_1/amd)", "r²SCAN": 5.49, "HSE06": 5.34, "DD-RSH-CAM": 6.11}], "agreement": {"margin": 0.05, "all methods": {"on_each_member's_sign": {"agree": 5, "disagree": 0}, "on_each_pair's_order": {"agree": 9, "disagree": 0, "too_close_to_tell": 1}}, "HSE06 against r²SCAN": {"on_each_member's_sign": {"agree": 5, "disagree": 0}, "on_each_pair's_order": {"agree": 9, "disagree": 0, "too_close_to_tell": 1}, "mean_difference": -0.014, "mean_absolute_difference_as_percent_of_the_mean_size": 1.4, "mean_absolute_difference_in_changes_between_members_as_percent_of_their_mean_size": 11.5}, "DD-RSH-CAM against r²SCAN": {"on_each_member's_sign": {"agree": 5, "disagree": 0}, "on_each_pair's_order": {"agree": 9, "disagree": 0, "too_close_to_tell": 1}, "mean_difference": 0.492, "mean_absolute_difference_as_percent_of_the_mean_size": 11.0, "mean_absolute_difference_in_changes_between_members_as_percent_of_their_mean_size": 18.5}}}, {"quantity": "formation energy from the elements at 0 K, with the Fermi level in mid-gap, in eV", "methods_and_checks": ["The guest comes from its element at 0 K, and any atom that it replaces returns to its own, so no compound limits their chemical potentials. The Fermi level is in the middle of HSE06's gap, and each method has its own lowest charge there. The elements have r²SCAN's structures and magnetic orders in each method, but for weak moments and moves worth under 0.05 eV, and any change that r²SCAN found in a larger supercell is added in each. Unless it's noted otherwise, the r²SCAN and rev-vdW-DF2 values are VASP's, shifted by our DFT code's difference from it on single points in r²SCAN. The HSE06 value comes from the same code and supercells as its levels, with no dispersion forces. The rev-vdW-DF2 value comes from single points in VASP on r²SCAN's structures and spins, at each charge within 0.5 eV of the lowest in r²SCAN. HSE06's and rev-vdW-DF2's formation energies haven't been checked against measurements."], "members": [{"member": "Pb2ZrTiO6 (R3m)", "note": "HSE06's value rests on elemental Nb and Zr, and a hybrid is poorly suited to a metal with partly filled d bands.", "r²SCAN": 1.3, "HSE06": 1.34, "rev-vdW-DF2": 1.29}, {"member": "ZrO2 (P2_1/c)", "note": "HSE06's value rests on elemental Nb and Zr, and a hybrid is poorly suited to a metal with partly filled d bands.", "r²SCAN": 1.97, "HSE06": 2.03, "rev-vdW-DF2": 1.97}, {"member": "ZrO2 (Pca2_1)", "note": "HSE06's value rests on elemental Nb and Zr, and a hybrid is poorly suited to a metal with partly filled d bands.", "r²SCAN": 2.12, "HSE06": 2.16, "rev-vdW-DF2": 2.11}, {"member": "ZrO2 (P4_2/nmc)", "note": "HSE06's value rests on elemental Nb and Zr, and a hybrid is poorly suited to a metal with partly filled d bands.", "r²SCAN": 1.95, "HSE06": 1.99, "rev-vdW-DF2": 1.98}, {"member": "ZrSiO4 (I4_1/amd)", "note": "HSE06's value rests on elemental Nb and Zr, and a hybrid is poorly suited to a metal with partly filled d bands.", "r²SCAN": 3.01, "HSE06": 3.12, "rev-vdW-DF2": 2.84}], "agreement": {"margin": 0.1, "all methods": {"on_each_member's_sign": {"agree": 5, "disagree": 0}, "on_each_pair's_order": {"agree": 9, "disagree": 0, "too_close_to_tell": 1}}, "HSE06 against r²SCAN": {"on_each_member's_sign": {"agree": 5, "disagree": 0}, "on_each_pair's_order": {"agree": 9, "disagree": 0, "too_close_to_tell": 1}, "mean_difference": 0.058, "mean_absolute_difference_as_percent_of_the_mean_size": 2.8, "mean_absolute_difference_in_changes_between_members_as_percent_of_their_mean_size": 4.5}, "rev-vdW-DF2 against r²SCAN": {"on_each_member's_sign": {"agree": 5, "disagree": 0}, "on_each_pair's_order": {"agree": 9, "disagree": 0, "too_close_to_tell": 1}, "mean_difference": -0.032, "mean_absolute_difference_as_percent_of_the_mean_size": 2.1, "mean_absolute_difference_in_changes_between_members_as_percent_of_their_mean_size": 11.4}}}]}